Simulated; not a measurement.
{"series": "Wet etching by HF, with 3 further water molecules: Si–OSi(OH)₃, with OH or F on the centre", "what_changes": "the number of F groups on the centre", "about": "These values are gathered from the members' own records, and the series may have further members that aren't given here. A pair of members is compared in the methods that have both. The methods disagree on it if two put it in opposite orders, each by more than any stated margin, and it's otherwise too close to tell if one is within that margin. Signs are counted likewise. A percentage is null where the mean size is within the margin. Agreement between methods doesn't show that they're right.", "quantities": [{"quantity": "the free-energy barrier at 25 °C, in kJ/mol, as the largest rise from the separate reactants, their complex or an intermediate", "methods_and_checks": ["Each cluster is a free molecule, whose name gives the bond that breaks after a dash, or as atoms 1 and 2 of its SMILES, and one step's rate isn't a film's etch rate. The functionals' values are def2-TZVPD single points by PySCF 2.15.1, in SMD water unless another continuum is named, on B3LYP-D4's structures, which a learned potential proposed, and with B3LYP-D4's vibrations. Any CCSD(T) is Psi4 1.11's DLPNO, with MP2's correction to the basis limit and ωB97M-V's solvation. The separate reactants are the cluster alone, and the etchant with its waters, each at 1 mol/L but for water, which is pure. Every method's barrier is along the path whose top is the lowest found by ωB97M-V, though it may start from a minimum beside that path, and every method's highest free energy is on that same path, which needn't be the lowest by the other methods. These calculations missed their check against measurements. ωB97M-V's barriers are 13 kJ/mol (17%) off on average for molecules in water, and order 49 of 53 clearly different pairs rightly, but its differences are about as far off as the measured ones are large. Against films' etch rates it's 27 kJ/mol (30%) off for Si, Ge and their compounds, and 44 (54%) too low for metals' oxides. It orders only 24 of 35 clear pairs of films rightly, and wrongly makes nitride faster than silica in dilute HF, and Ge slower than Si in H₂O₂."], "members": [{"member": "Si(OH)₃–OSi(OH)₃", "note": "Associative.", "ωB97M-V": 58.3, "PBE0-D3(BJ)": 54.5, "r²SCAN-D4": 47.8, "LC-ωPBE-D3(BJ)": 59.5, "CCSD(T)": 71.1, "ωB97M-V in C-PCM": 62.7}, {"member": "Si(OH)₂F–OSi(OH)₃", "note": "Associative.", "ωB97M-V": 37.1, "PBE0-D3(BJ)": 42.0, "r²SCAN-D4": 34.7, "LC-ωPBE-D3(BJ)": 44.8, "CCSD(T)": 47.8, "ωB97M-V in C-PCM": 40.2}, {"member": "Si(OH)F₂–OSi(OH)₃", "note": "Associative.", "ωB97M-V": 32.4, "PBE0-D3(BJ)": 31.5, "r²SCAN-D4": 26.1, "LC-ωPBE-D3(BJ)": 35.3, "ωB97M-V in C-PCM": 34.8}, {"member": "SiF₃–OSi(OH)₃", "note": "Associative.", "ωB97M-V": 27.2, "PBE0-D3(BJ)": 35.4, "r²SCAN-D4": 28.3, "LC-ωPBE-D3(BJ)": 31.3, "CCSD(T)": 35.8, "ωB97M-V in C-PCM": 34.0}], "agreement": {"margin": 4.0, "all methods": {"on_each_member's_sign": {"agree": 4, "disagree": 0}, "on_each_pair's_order": {"agree": 5, "disagree": 0, "too_close_to_tell": 1}}, "PBE0-D3(BJ) against ωB97M-V": {"on_each_member's_sign": {"agree": 4, "disagree": 0}, "on_each_pair's_order": {"agree": 5, "disagree": 0, "too_close_to_tell": 1}, "mean_difference": 2.1, "mean_absolute_difference_as_percent_of_the_mean_size": 11.5, "mean_absolute_difference_in_changes_between_members_as_percent_of_their_mean_size": 42.7}, "r²SCAN-D4 against ωB97M-V": {"on_each_member's_sign": {"agree": 4, "disagree": 0}, "on_each_pair's_order": {"agree": 5, "disagree": 0, "too_close_to_tell": 1}, "mean_difference": -4.52, "mean_absolute_difference_as_percent_of_the_mean_size": 13.1, "mean_absolute_difference_in_changes_between_members_as_percent_of_their_mean_size": 39.5}, "LC-ωPBE-D3(BJ) against ωB97M-V": {"on_each_member's_sign": {"agree": 4, "disagree": 0}, "on_each_pair's_order": {"agree": 5, "disagree": 0, "too_close_to_tell": 1}, "mean_difference": 3.97, "mean_absolute_difference_as_percent_of_the_mean_size": 10.3, "mean_absolute_difference_in_changes_between_members_as_percent_of_their_mean_size": 21.1}, "ωB97M-V in C-PCM against ωB97M-V": {"on_each_member's_sign": {"agree": 4, "disagree": 0}, "on_each_pair's_order": {"agree": 5, "disagree": 0, "too_close_to_tell": 1}, "mean_difference": 4.18, "mean_absolute_difference_as_percent_of_the_mean_size": 10.8, "mean_absolute_difference_in_changes_between_members_as_percent_of_their_mean_size": 14.8}, "CCSD(T) against ωB97M-V": {"on_each_member's_sign": {"agree": 3, "disagree": 0}, "on_each_pair's_order": {"agree": 3, "disagree": 0}, "mean_difference": 10.7, "mean_absolute_difference_as_percent_of_the_mean_size": 26.2, "mean_absolute_difference_in_changes_between_members_as_percent_of_their_mean_size": 13.5}}}, {"quantity": "the path's highest free energy above the separate reactants at 25 °C, in kJ/mol", "methods_and_checks": ["Each cluster is a free molecule, whose name gives the bond that breaks after a dash, or as atoms 1 and 2 of its SMILES, and one step's rate isn't a film's etch rate. The functionals' values are def2-TZVPD single points by PySCF 2.15.1, in SMD water unless another continuum is named, on B3LYP-D4's structures, which a learned potential proposed, and with B3LYP-D4's vibrations. Any CCSD(T) is Psi4 1.11's DLPNO, with MP2's correction to the basis limit and ωB97M-V's solvation. The separate reactants are the cluster alone, and the etchant with its waters, each at 1 mol/L but for water, which is pure. Every method's barrier is along the path whose top is the lowest found by ωB97M-V, though it may start from a minimum beside that path, and every method's highest free energy is on that same path, which needn't be the lowest by the other methods. These calculations missed their check against measurements. ωB97M-V's barriers are 13 kJ/mol (17%) off on average for molecules in water, and order 49 of 53 clearly different pairs rightly, but its differences are about as far off as the measured ones are large. Against films' etch rates it's 27 kJ/mol (30%) off for Si, Ge and their compounds, and 44 (54%) too low for metals' oxides. It orders only 24 of 35 clear pairs of films rightly, and wrongly makes nitride faster than silica in dilute HF, and Ge slower than Si in H₂O₂."], "members": [{"member": "Si(OH)₃–OSi(OH)₃", "ωB97M-V": 58.3, "PBE0-D3(BJ)": 54.5, "r²SCAN-D4": 47.8, "LC-ωPBE-D3(BJ)": 59.5, "CCSD(T)": 71.1, "ωB97M-V in C-PCM": 62.7}, {"member": "Si(OH)₂F–OSi(OH)₃", "ωB97M-V": 37.1, "PBE0-D3(BJ)": 42.0, "r²SCAN-D4": 33.8, "LC-ωPBE-D3(BJ)": 44.8, "CCSD(T)": 47.8, "ωB97M-V in C-PCM": 40.2}, {"member": "Si(OH)F₂–OSi(OH)₃", "ωB97M-V": 32.4, "PBE0-D3(BJ)": 31.5, "r²SCAN-D4": 24.2, "LC-ωPBE-D3(BJ)": 35.3, "ωB97M-V in C-PCM": 34.8}, {"member": "SiF₃–OSi(OH)₃", "ωB97M-V": 24.3, "PBE0-D3(BJ)": 28.1, "r²SCAN-D4": 19.2, "LC-ωPBE-D3(BJ)": 27.0, "CCSD(T)": 35.8, "ωB97M-V in C-PCM": 34.0}], "agreement": {"margin": 4.0, "all methods": {"on_each_member's_sign": {"agree": 4, "disagree": 0}, "on_each_pair's_order": {"agree": 5, "disagree": 0, "too_close_to_tell": 1}}, "PBE0-D3(BJ) against ωB97M-V": {"on_each_member's_sign": {"agree": 4, "disagree": 0}, "on_each_pair's_order": {"agree": 5, "disagree": 0, "too_close_to_tell": 1}, "mean_difference": 1.0, "mean_absolute_difference_as_percent_of_the_mean_size": 8.8, "mean_absolute_difference_in_changes_between_members_as_percent_of_their_mean_size": 28.9}, "r²SCAN-D4 against ωB97M-V": {"on_each_member's_sign": {"agree": 4, "disagree": 0}, "on_each_pair's_order": {"agree": 6, "disagree": 0}, "mean_difference": -6.78, "mean_absolute_difference_as_percent_of_the_mean_size": 17.8, "mean_absolute_difference_in_changes_between_members_as_percent_of_their_mean_size": 23.1}, "LC-ωPBE-D3(BJ) against ωB97M-V": {"on_each_member's_sign": {"agree": 4, "disagree": 0}, "on_each_pair's_order": {"agree": 6, "disagree": 0}, "mean_difference": 3.62, "mean_absolute_difference_as_percent_of_the_mean_size": 9.5, "mean_absolute_difference_in_changes_between_members_as_percent_of_their_mean_size": 18.5}, "ωB97M-V in C-PCM against ωB97M-V": {"on_each_member's_sign": {"agree": 4, "disagree": 0}, "on_each_pair's_order": {"agree": 5, "disagree": 0, "too_close_to_tell": 1}, "mean_difference": 4.9, "mean_absolute_difference_as_percent_of_the_mean_size": 12.9, "mean_absolute_difference_in_changes_between_members_as_percent_of_their_mean_size": 21.7}, "CCSD(T) against ωB97M-V": {"on_each_member's_sign": {"agree": 3, "disagree": 0}, "on_each_pair's_order": {"agree": 3, "disagree": 0}, "mean_difference": 11.7, "mean_absolute_difference_as_percent_of_the_mean_size": 29.2, "mean_absolute_difference_in_changes_between_members_as_percent_of_their_mean_size": 6.2}}}, {"quantity": "the free energy of the whole reaction with the neutral reagent, between separate molecules with no explicit water at 25 °C, in kJ/mol", "methods_and_checks": ["Each cluster is a free molecule, whose name gives the bond that breaks after a dash, or as atoms 1 and 2 of its SMILES, and one step's rate isn't a film's etch rate. The functionals' values are def2-TZVPD single points by PySCF 2.15.1, in SMD water unless another continuum is named, on B3LYP-D4's structures, which a learned potential proposed, and with B3LYP-D4's vibrations. Any CCSD(T) is Psi4 1.11's DLPNO, with MP2's correction to the basis limit and ωB97M-V's solvation. The separate reactants are the cluster alone, and the etchant with its waters, each at 1 mol/L but for water, which is pure.", "Against eight measured equilibria, ωB97M-V's net reactions are 28 kJ/mol (109%) too favourable for the four in which HF replaces a borate's OH, and 6 (47%) off on average for the rest.", "Against the NBS tables (Wagman et al., J. Phys. Chem. Ref. Data 11, Suppl. 2, 1982), ωB97M-V in SMD hydrates a lone HF 14 kJ/mol (43%) too weakly, and a water 4 kJ/mol (16%) too strongly, which by itself makes the side with HF too high."], "members": [{"member": "Si(OH)₃–OSi(OH)₃", "ωB97M-V": -34.1, "PBE0-D3(BJ)": -32.7, "r²SCAN-D4": -37.0, "LC-ωPBE-D3(BJ)": -31.2, "CCSD(T)": -33.4, "ωB97M-V in C-PCM": -30.8}, {"member": "Si(OH)₂F–OSi(OH)₃", "ωB97M-V": -26.9, "PBE0-D3(BJ)": -25.4, "r²SCAN-D4": -29.9, "LC-ωPBE-D3(BJ)": -23.7, "CCSD(T)": -26.3, "ωB97M-V in C-PCM": -23.3}, {"member": "Si(OH)F₂–OSi(OH)₃", "ωB97M-V": -22.5, "PBE0-D3(BJ)": -21.0, "r²SCAN-D4": -25.7, "LC-ωPBE-D3(BJ)": -18.8, "CCSD(T)": -22.6, "ωB97M-V in C-PCM": -18.9}, {"member": "SiF₃–OSi(OH)₃", "ωB97M-V": -12.5, "PBE0-D3(BJ)": -11.0, "r²SCAN-D4": -15.7, "LC-ωPBE-D3(BJ)": -8.5, "CCSD(T)": -12.9, "ωB97M-V in C-PCM": -8.7}], "agreement": {"margin": 4.0, "all methods": {"on_each_member's_sign": {"agree": 4, "disagree": 0}, "on_each_pair's_order": {"agree": 5, "disagree": 0, "too_close_to_tell": 1}}, "PBE0-D3(BJ) against ωB97M-V": {"on_each_member's_sign": {"agree": 4, "disagree": 0}, "on_each_pair's_order": {"agree": 6, "disagree": 0}, "mean_difference": 1.47, "mean_absolute_difference_as_percent_of_the_mean_size": 6.1, "mean_absolute_difference_in_changes_between_members_as_percent_of_their_mean_size": 0.4}, "r²SCAN-D4 against ωB97M-V": {"on_each_member's_sign": {"agree": 4, "disagree": 0}, "on_each_pair's_order": {"agree": 6, "disagree": 0}, "mean_difference": -3.07, "mean_absolute_difference_as_percent_of_the_mean_size": 12.8, "mean_absolute_difference_in_changes_between_members_as_percent_of_their_mean_size": 1.6}, "LC-ωPBE-D3(BJ) against ωB97M-V": {"on_each_member's_sign": {"agree": 4, "disagree": 0}, "on_each_pair's_order": {"agree": 6, "disagree": 0}, "mean_difference": 3.45, "mean_absolute_difference_as_percent_of_the_mean_size": 14.4, "mean_absolute_difference_in_changes_between_members_as_percent_of_their_mean_size": 5.5}, "CCSD(T) against ωB97M-V": {"on_each_member's_sign": {"agree": 4, "disagree": 0}, "on_each_pair's_order": {"agree": 5, "disagree": 0, "too_close_to_tell": 1}, "mean_difference": 0.2, "mean_absolute_difference_as_percent_of_the_mean_size": 1.9, "mean_absolute_difference_in_changes_between_members_as_percent_of_their_mean_size": 5.8}, "ωB97M-V in C-PCM against ωB97M-V": {"on_each_member's_sign": {"agree": 4, "disagree": 0}, "on_each_pair's_order": {"agree": 6, "disagree": 0}, "mean_difference": 3.58, "mean_absolute_difference_as_percent_of_the_mean_size": 14.9, "mean_absolute_difference_in_changes_between_members_as_percent_of_their_mean_size": 2.2}}}]}